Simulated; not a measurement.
{"formula": "Cs3BiO3", "space_group": "P2_13", "property": "surface energy and band edges", "of": {"face": "(2 2 1)", "terminations": ["Cs2O (out of Cs2BiO3), with O (out of CsO) at 0.62 Å, half a plane of Cs at 0.73 Å, Cs (out of CsO) at 1.32 Å, CsBi2O at 1.52 Å, CsO3 (out of Cs2O3) at 2.04 Å and 2 Cs at 2.26 Å beneath it as cut", "Cs (out of Cs2O3), with O (out of CsO) at 0.68 Å, O at 0.94 Å, half a plane of Cs at 1.18 Å, Cs (out of CsO) at 1.35 Å, Bi at 1.69 Å, BiO2 (out of Cs2BiO3) at 1.89 Å and CsO at 2.17 Å beneath it as cut"]}, "method": {"name": "r²SCAN+rVV10 on a slab", "program": "dft"}, "notes": ["The cut isn't flat, but goes round some atoms.", "The cut breaks 10.0 Cs–O (2.85 to 3.21 Å) bonds per nm², for the two new faces together.", "The slab's two sides differ, so its energy and stress are their means, and any pair of numbers is in the order of the terminations.", "The slab is bare and stoichiometric. A learned potential (PET-OMat) chose its cut.", "The values leave out spin–orbit coupling.", "The remaining notes are on the crystal's structure and ground state.", "Without spin–orbit coupling, a wide gap in r²SCAN+rVV10 of an oxide of Bi is typically within about 10% of the measured edge of absorption."], "caution": "Some of these results are doubtful; see the notes after them.", "values": {"mean_surface_energy_J_per_m2": null, "ionisation_energy_eV": null, "electron_affinity_eV": null}, "structure": {"cell": {"a": 9.126}, "sites": [["Cs", "4a", 0.0289, 0.0289, 0.0289], ["Cs", "4a", 0.532, 0.532, 0.532], ["Cs", "4a", 0.7716, 0.7716, 0.7716], ["Bi", "4a", 0.2607, 0.2607, 0.2607], ["O", "12b", 0.0385, 0.255, 0.2979]], "relaxed_in": "r²SCAN+rVV10", "starting_structure": "a calculated one from the Materials Project", "slab": {"atoms": 168, "thickness_A": 18.3, "surface_cell": {"a": 12.91, "b": 20.41, "gamma": 71.6}}}, "ground_state": {"method": "r²SCAN+rVV10", "program": "dft", "energy_above_hull_meV_per_atom": 0, "magnetic_order": "none"}, "notes_on_the_results": {"notes": ["Those differ slightly, which adds to the error of any difference between the runs, and can by itself fail a check.", "As cut, the slab has an electric field inside, from a polar cut or from charge that passes between its sides, and it wasn't relaxed. Another termination of this face needn't have one. Such a field tilts a slab's levels, and makes its energy depend on its thickness. So its figures are unreliable, and none is given as a value.", "The remaining notes are on the crystal's structure and ground state.", "Learned potentials relaxed some other structures of this formula and put them higher, and DFT didn't calculate them, so one may still be lower."], "on_the_method": {"known_error": "None applies, since it gives no value."}}, "run_times": {"this_property": ["The learned potential PET-OMat, first guess at the structure, which DFT may not use (28 atoms): 7 s on 4 vCPUs (Intel Xeon).", "The learned potential PET-OMat, screening and relaxations of candidate slabs, 5 runs: from 2.1 min (at most 128 atoms, 1 face) to 7.5 min (at most 128 atoms, 8 faces) on 16 vCPUs (AMD EPYC), summing to 19 min.", "r²SCAN+rVV10 relaxation in a fixed cell, 6 runs (4 k-points, cell with vacuum): from 36 s (56 atoms, 6 steps) to 2.1 min (84 atoms, 6 steps) on 16 vCPUs, summing to 9.0 min.", "r²SCAN+rVV10 single point, 12 runs: from 26 s (56 atoms, 2 k-points, cell with vacuum) to 6.4 min (168 atoms, 2 k-points, cell with vacuum) on 16 vCPUs (Intel Xeon), summing to 26 min.", "r²SCAN+rVV10 single point, 4 runs (28 atoms): from 31 s (3×3×3 k-mesh) to 68 s (20 k-points) on 4 vCPUs (Intel Xeon), summing to 3.2 min.", "r²SCAN+rVV10 single point (168 atoms, 15 k-points, cell with vacuum): 18 min on 32 vCPUs (Intel Xeon).", "r²SCAN+rVV10 single point with band energies, 3 runs (84 atoms, bands at 12 k-points, cell with vacuum): from 3.3 min (6 k-points) to 3.8 min (9 k-points) on 16 vCPUs (Intel Xeon), summing to 11 min.", "r²SCAN+rVV10 single point with band energies, 2 runs (28 atoms, bands at 1 k-point): 20 s (2×2×2 k-mesh) and 30 s (3×3×3 k-mesh) on 4 vCPUs (Intel Xeon).", "HSE06 single point with band energies (28 atoms, 2×2×2 k-mesh, bands at 1 k-point): 40 s on 16 vCPUs (AMD EPYC).", "HSE06 single point, 3 runs (56 atoms, cell with vacuum): from 88 s (2 k-points) to 3.6 min (4 k-points) on 16 vCPUs (Intel Xeon), summing to 7.5 min.", "r²SCAN+rVV10 single point, 2 runs (84 atoms, cell with vacuum): 4.9 min (4 k-points) and 17 min (25 k-points) on 16 vCPUs (Intel Xeon).", "Together these used 35 vCPU-hours.", "These runs were for 5 cuts of its faces together."]}}